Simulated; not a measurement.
{"material": "amorphous In₉₁Zn₉ oxide", "nominal_atomic_percent": {"In": 37.07, "O": 59.27, "Zn": 3.67}, "how_its_cells_were_made": "The learned potential PET-MAD-S 1.6 cooled 6 melts of about 102 atoms (starting temperature 3000 to 3500 K) at 66 to 700 K/ps, with its pressure corrected to DFT's, to 45% of their starting temperature, and then to 300 K in a few ps. VASP, in r²SCAN+rVV10 without spin, then relaxed each glass's atoms and volume at 0 K. Springs kept the hot anions from pairing. So fast a quench leaves more disorder than a real glass has, and the composition may really crystallise or unmix.", "cell": "Number 5 of 6. One cell's values scatter about the glass's.", "atoms_in_the_cell": {"In": 38, "O": 61, "Zn": 4}, "structure": {"method": "A learned potential's quench, last relaxed in r²SCAN+rVV10 by our DFT code.", "cubic_cell_side_angstrom": 11.076, "positions_angstrom": {"In": [[5.03, 6.48, 10.07], [3.61, 5.47, 1.6], [2.86, 10.96, 5.36], [2.57, 5.73, 5.03], [4.5, 11.04, 2.65], [5.34, 9.35, 8.29], [5.14, 4.81, 6.71], [2.76, 8.68, 0.1], [3.38, 0.68, 10.86], [0.6, 3.05, 0.17], [7.69, 7.06, 7.62], [0.52, 5.21, 2.57], [6.74, 0.51, 5.22], [2.42, 8.23, 7.72], [6.56, 5.21, 3.75], [6.51, 0.61, 11.03], [8.37, 10.99, 7.68], [0.89, 1.41, 2.86], [8.31, 10.85, 2.51], [0.23, 10.73, 0.36], [1.66, 8.42, 3.59], [9.0, 2.04, 9.66], [3.34, 3.85, 9.17], [4.27, 2.85, 4.31], [0.93, 3.05, 5.91], [10.65, 5.0, 8.55], [6.73, 8.07, 1.94], [8.28, 3.47, 6.12], [1.09, 0.43, 8.41], [10.22, 7.96, 1.59], [5.99, 3.52, 0.84], [4.89, 8.03, 4.99], [8.6, 5.47, 11.06], [10.52, 8.26, 8.63], [10.54, 0.01, 5.48], [4.52, 1.1, 7.73], [8.76, 2.99, 2.91], [8.11, 8.98, 10.32]], "O": [[3.79, 8.27, 9.28], [4.33, 4.37, 10.93], [9.26, 6.47, 9.06], [10.35, 3.91, 6.87], [7.59, 4.53, 1.85], [6.09, 3.63, 5.16], [8.64, 4.67, 4.37], [10.23, 9.04, 10.68], [1.82, 1.27, 6.6], [3.0, 3.8, 5.74], [2.98, 1.28, 3.55], [5.05, 0.05, 9.56], [8.6, 10.29, 5.47], [8.22, 0.06, 9.83], [2.55, 7.68, 5.71], [10.97, 1.86, 4.57], [1.06, 10.26, 4.45], [10.27, 0.69, 7.41], [1.84, 10.32, 10.1], [10.93, 1.33, 10.07], [1.31, 4.23, 9.58], [6.74, 5.15, 10.17], [8.3, 7.39, 0.71], [5.98, 8.06, 6.71], [9.17, 7.21, 6.07], [10.9, 7.1, 3.45], [10.67, 3.22, 2.12], [10.36, 0.17, 2.13], [4.03, 5.66, 8.27], [2.81, 6.66, 0.03], [1.13, 8.93, 1.56], [2.48, 6.49, 3.08], [4.93, 1.51, 1.1], [1.92, 4.21, 1.43], [7.07, 9.87, 0.89], [4.69, 5.95, 4.98], [3.94, 10.06, 0.97], [6.69, 7.36, 3.89], [0.94, 6.8, 8.63], [3.71, 9.44, 3.97], [7.75, 1.58, 1.72], [0.75, 9.5, 7.59], [1.65, 1.3, 0.94], [2.84, 1.75, 9.12], [3.59, 10.15, 7.18], [0.66, 4.85, 4.71], [7.98, 2.28, 7.82], [8.75, 8.88, 2.89], [6.36, 10.98, 7.2], [4.91, 4.13, 2.71], [8.63, 8.98, 8.21], [7.03, 2.52, 10.39], [6.51, 7.93, 9.39], [8.21, 1.86, 4.68], [7.19, 5.04, 7.26], [5.21, 6.91, 1.15], [10.73, 6.04, 0.73], [4.71, 1.15, 5.52], [6.33, 10.54, 3.49], [9.79, 3.89, 10.25], [5.01, 3.1, 8.03]], "Zn": [[1.16, 6.03, 10.54], [6.75, 3.7, 8.83], [8.48, 8.4, 4.75], [10.07, 5.94, 4.99]]}}, "density": {"method": "The volume that VASP's r²SCAN+rVV10 gave after the learned potential's quench.", "known_error": "It was 4% from the measured density (root mean square) in 45 oxide glasses and dense films.", "g_per_cm3": 6.85}, "thermal_conductivity": {"method": "Calculated by the harmonic theory of Allen and Feldman, in r²SCAN+rVV10 without spin, by our plane-wave PAW DFT code. That relaxed the cell's atoms again at its volume, to 0.003 eV/Å, and found its force constants by perturbation theory, at 500 eV and Γ. They were interpolated to 4×4×4 wavevectors, with the long-ranged forces of the Born charges. A mode's diffusivity sums its couplings to the others by the heat flux, and we gave that sum's delta function a Gaussian's standard deviation of 0.97 meV, which is four spacings of the lower half of the modes. The modes have Bose–Einstein statistics, and the structure is frozen at every temperature. Anharmonicity, the long free paths of sound waves, any electrons' heat and a film's interfaces are left out.", "known_error": "It usually reads low, and it failed its check on films. For about 55 bulk oxide glasses at room temperature, it gave a median 0.8 of the measured value, and 0.65 to 1.1 for eight in ten. About a quarter of those were measured as diffusivities, which we multiplied by our own heat capacities. For 19 oxide and nitride films the median was 0.8 too, but that range was 0.5 to 1.6, and it predicted the changes between one laboratory's films no better than assuming none. In–Zn and In–Ga–Zn oxides read 0.45 to 0.75, and no oxide of Hf or Zr could be checked. Other temperatures are nearly unchecked, and the cold values can be much lower still, as Si₃N₄'s was at 100 K.", "cautions": ["Some of these results are doubtful; see the notes after them."], "at_300_k_w_per_m_k": 0.83, "along_x_y_and_z_at_300_k_w_per_m_k": [0.825, 0.851, 0.815], "by_temperature_w_per_m_k": {"100 K": 0.469, "150 K": 0.616, "200 K": 0.716, "250 K": 0.784, "300 K": 0.83, "400 K": 0.885, "500 K": 0.914, "600 K": 0.931}, "notes_on_the_results": {"cautions": ["In this cell, some interpolated modes away from Γ are imaginary, and are left out."]}}, "dielectric_response": {"method": "Perturbation theory in r²SCAN+rVV10 by our DFT code, on a shifted 2×2×2 mesh, with the ions' part from the harmonic modes at Γ. One soft mode can dominate that part in a cell.", "known_error": "These weren't themselves checked against measurements. In 356 oxide cells both constants were a median 2% above those of a method in VASP, whose static constant erred by about 25% against measured oxides. That one was 1.6 to 1.8 times too high for five of nine films with much La or Zr, and only 0.4 to 0.6 of the four highest measured constants, those of Nb₂O₅, SrTa₂O₆, LaLuO₃ and a bismuth borate.", "electronic_dielectric_constant": 4.61, "static_dielectric_constant": 30.3, "mean_born_charges_e": {"In": 3.25, "O": -2.17, "Zn": 2.14}}, "notes_on_the_results": {"remarks": ["3 of the 6 melts showed Bragg peaks at first, and ended amorphous only when cooled again, faster."]}, "run_times": ["r²SCAN+rVV10 relaxation, perturbation theory with a field and Allen–Feldman sums in our DFT code (103 atoms): 784 s on 16 vCPUs (AMD EPYC)."]}